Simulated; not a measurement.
{"formula": "Ba12AgAu5", "space_group": "C2/m", "property": "Bader charges", "method": {"name": "r²SCAN+rVV10, with Bader's analysis of the density", "program": "our DFT code", "known_error": "In our tests on over 100 crystals, our DFT code's and VASP's mean charges of an element differed by 0.01 e in the median, and by about 0.3 e at most, in perchlorates, where our DFT code's match a calculation with all the electrons."}, "notes": ["Sites are numbered by element in the order of the structure's list, and are given only where an element's atoms differ by 0.05 e or more.", "A Bader charge is not an oxidation state: in a salt it's usually smaller, and in an alloy it also counts how the atoms share the space.", "Our own script averages the atoms' charges, and gives any maximum of the density on a bond between two like atoms of a non-metal or metalloid to those atoms.", "The values leave out spin–orbit coupling."], "caution": "Some of these results are doubtful; see the notes after them.", "values": {"mean_charges_e": null}, "structure": {"cell": {"a": 8.191, "b": 14.141, "c": 15.302, "beta": 100.33}, "sites": [["Ba", "4i", 0.1268, 0, 0.3805], ["Ba", "4i", 0.299, 0, 0.8801], ["Ba", "8j", 0.1273, 0.3333, 0.382], ["Ba", "8j", 0.2109, 0.1699, 0.1202], ["Ag", "2a", 0, 0, 0], ["Au", "2d", 0, 0.5, 0.5], ["Au", "4g", 0, 0.3332, 0], ["Au", "4h", 0, 0.1661, 0.5]], "relaxed_in": "r²SCAN+rVV10", "starting_structure": "a calculated one from the Alexandria database"}, "ground_state": {"method": "r²SCAN+rVV10", "program": "our DFT code", "energy_above_hull_meV_per_atom": 28, "magnetic_order": "ferromagnetic", "kind_of_order_is_decided_in_this_method": false}, "notes_on_the_results": {"notes": ["A run for this analysis departs from the ground state's: a moment differs by 1.16 μB. So one of the two isn't converged, or they are in different states. For that reason its figures, which follow, don't count as the crystal's values.", "Bader charges, in e, as each element's mean: Ba +0.81, Ag −1.48 and Au −1.64.", "Where an element's atoms differ, their charges by site are: Ba1 +0.86, Ba2 +0.76, Ba3 +0.84, Ba4 +0.76, Au1 −1.61, Au2 −1.67 and Au3 −1.61.", "The atoms' regions have mean volumes, in Å³, of: Ba 48.4, Ag 49.4 and Au 48.2.", "The remaining notes are on the crystal's structure and ground state.", "The magnetic order is undecided, since the lowest states are too close to rank with confidence. DFT often gives a metal weak moments that the real one lacks, so this one's may not be real."]}, "run_times": {"this_property": ["Our DFT code, r²SCAN+rVV10 single point with Bader charges (18 atoms, 108 k-points, spin-polarised): 9.1 min on 16 vCPUs (Intel Xeon)."]}}